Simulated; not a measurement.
{"formula": "Hf6In2Al", "space_group": "P-62m", "property": "optical response and colour of a metal", "method": {"name": "r²SCAN", "program": "dft", "known_error": "In our tests on 21 metals, its reflectance near 633 nm missed the measured one by 4 percentage points in the median, but by 19 to 28 in copper, TiN and AuAl₂, and in an earlier test by 38 in VN."}, "notes": ["The spectrum is that of independent particles, without local fields or spin–orbit coupling. The free electrons' damping isn't calculated, but taken as 0.1 eV. The transitions between bands are smeared by 0.1 eV, and their lifetimes, which would smooth peaks and dips, are left out.", "A reflectance is a flat surface's at normal incidence, and the colour is that of its mirror reflection in daylight. They and ε are means over polarisations. The film is free-standing and has that mean ε, and the sunlight is AM1.5G. The sphere is far smaller than the wavelength, and a value for a range is a mean over photon energy. The dip is the lowest clear local minimum from 390 to 750 nm, and its place is only rough.", "The lowest plasmon is taken as the first energy at which ε₁ rises through zero with an ε₂ under 2, or under 5 if that zero is sharp. The strongest peak of energy loss can lie far higher. Over 8 eV ε₁ often grazes zero, so the plasmon can be many eV wide, and another zero could have counted. Its energy hasn't been tested against measurement."], "values": {"unscreened_plasma_energy_of_free_electrons_eV": 3.79, "least_unscreened_plasma_energy_over_polarisations_eV": 1.82, "polarisation_of_plasmon_and_onset": "along c", "lowest_plasmon_eV": 15.59, "interband_onset_eV": null, "reflectance_percent": {"450 nm": 37, "550 nm": 53, "633 nm": 55, "650 nm": 57}, "permittivity_at_633_nm": {"ε1": -1.2, "ε2": 18}, "dip_in_reflectance": {"wavelength_nm": 460, "reflectance_percent": 36}, "interband_ε2": {"0.5 eV": 42, "0.75 eV": 38, "1 eV": 30, "1.25 eV": 19, "1.5 eV": 18, "2 eV": 17, "3 eV": 14, "5 eV": 8.0}, "plasmonic_quality_−ε1/ε2_at_633_nm": 0.07, "colour_CIELAB": {"L*": 77, "a*": -3, "b*": 15, "C*": 15}, "sunlight_absorbed_by_an_opaque_piece_percent": 44, "daylight_through_a_10_nm_film_percent": 29, "width_of_hyperbolic_range_eV": 0.0, "absorption_of_a_small_sphere_in_water_um2_per_um3": {"400 to 700 nm": 18, "700 to 1350 nm": 5.7}, "mean_interband_ε2_from_800_to_2500_nm": 29}, "structure": {"cell": {"a": 8.082, "c": 3.418}, "sites": [["Hf", "3f", 0.2677, 0, 0], ["Hf", "3g", 0.6217, 0, 0.5], ["In", "2c", "1/3", "2/3", 0], ["Al", "1b", 0, 0, 0.5]], "relaxed_in": "r²SCAN", "starting_structure": "a calculated one from the Alexandria database"}, "ground_state": {"method": "r²SCAN", "program": "dft", "energy_above_hull_meV_per_atom": 50, "magnetic_order": "none"}, "notes_on_the_results": {"notes": ["The free electrons' plasma energy is 3.79 eV (1.8 across c and 6.0 along c). The plasmon is given for light polarised along c, where the crystal conducts best. That polarisation's ε₁ first rises through zero at 2.58 eV, but with an ε₂ of 6.6 that is too damped to count as a plasmon. The lowest zero that is sharp, or has little loss, is the plasmon at 15.59 eV.", "Up to 8 eV, the mean ε₂ of the transitions between bands has local peaks of 24 at 1.7 eV, 14 at 3.1 eV, 11 at 4.5 eV and 7.6 at 7.4 eV. For light polarised along c, the ε₂ of the transitions between bands is already over 1 at 0.3 eV, the lowest energy that is looked at, so no onset is given. A clear window, in which it stays under 1 just above the plasmon, is looked for only where the plasmon lies under 5 eV.", "At 633 nm, by axis, ε is 0.97 + 22i across c and −5.5 + 11i along c. Depending on the polarisation, it reflects 54% across c and 57% along c, a contrast of 3 points.", "Between 0.5 and 5 eV, a small sphere of it in water absorbs with its most prominent peak at 2.52 eV, where its cross-section for each volume is 27 μm² per μm³ and ε is −0.96 + 7.0i for the polarisation that absorbs most. By 5 eV that cross-section has risen further, to 59. The sphere's plasmon needs ε₁ near −3.5 and a small ε₂.", "From 6.03 eV to 7.30 eV, ε₁ is negative for one polarisation and positive for another, and that is the widest of several such stretches. But to count as hyperbolic it has to be larger in size than ε₂ in both, and no such range is 0.05 eV wide. Within that stretch it comes nearest at 6.15 eV, where ε is −1.6 + 6.5i across c and 1.3 + 4.8i along c."]}, "run_times": {"this_property": ["r²SCAN single point with independent-particle optics (9 atoms, 468 k-points, 181 bands, k·p interpolation between the k-points): 3.5 min on 4 vCPUs (Intel Xeon)."]}}